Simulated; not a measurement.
{"formula": "Ba5P2O2", "space_group": "Ima2", "property": "Seebeck coefficient against doping and temperature", "of": {"carriers": "holes"}, "method": {"name": "Boltzmann equation at a constant relaxation time, on HSE06's bands with spin–orbit coupling, as our own script fitted them to its levels and r²SCAN's", "program": "The DFT code and BoltzTraP2 26.3.1", "known_error": "In our only tests with gaps over 1 eV in r²SCAN, on three oxides and TiCoSb, whose gaps reach 2.2 eV, it fell short of all 14 measured coefficients, typically by a third. Our checks add no k-points between the lines that a note describes, so a value can occasionally be off by several times what they show, above all where many bands cross near an edge, as in a supercell."}, "notes": ["Each mass is that of one parabolic band with as many holes and the same conductivity or Seebeck coefficient.", "The values without an axis are for grains of all orientations side by side.", "While one sign of carrier conducts, the coefficient depends on how the relaxation time changes with energy, and not on its length. The second set of values has scattering in proportion to the density of states, which in doped crystals missed measurements by more, nearly always falling short, and sometimes had the wrong sign.", "The highest power factor is sought among the dopings of 10¹⁷ to 10²¹ per cm³ that give the coefficient the carriers' own sign, and leave the Fermi level within 0.5 eV of the gap.", "Doping only moves the Fermi level in the static crystal's bands, which is crude at 10²¹ per cm³. Phonon drag and polarons are left out, and whether the crystal can be so doped or so heated isn't calculated.", "The remaining notes are on the crystal's structure and ground state.", "The gap in r²SCAN+rVV10 is typically 20 to 30% too narrow, by our tests."], "structure": {"cell": {"a": 20.496, "b": 7.504, "c": 7.192}, "sites": [["Ba", "4b", 0.25, 0.1206, 0], ["Ba", "8c", 0.0138, 0.2443, 0.1445], ["Ba", "8c", 0.1409, 0.5624, 0.9267], ["P", "8c", 0.1085, 0.5199, 0.3866], ["O", "4a", 0, 0, 0.4008], ["O", "4b", 0.25, 0.0676, 0.3553]], "relaxed_in": "r²SCAN+rVV10", "starting_structure": "a calculated one from the Alexandria database"}, "values": {"net_doping_per_cm3": [1e+18, 1e+19, 1e+20, 1e+21], "seebeck_coefficient_microvolt_per_K": {"300 K": [644, 445, 247, 63], "600 K": [708, 510, 312, 124], "900 K": [751, 553, 355, 164]}, "seebeck_coefficient_with_scattering_by_density_of_states_microvolt_per_K": {"300 K": [618, 420, 221, 52], "600 K": [687, 489, 291, 106], "900 K": [726, 529, 331, 137]}, "seebeck_coefficient_by_axis_microvolt_per_K": {"a": {"300 K": [629, 431, 231, 25], "600 K": [675, 476, 277, 75], "900 K": [709, 511, 312, 114]}, "b": {"300 K": [642, 443, 245, 67], "600 K": [725, 527, 330, 155], "900 K": [782, 583, 386, 200]}, "c": {"300 K": [671, 472, 276, 102], "600 K": [741, 542, 344, 150], "900 K": [774, 576, 378, 180]}}, "conductivity_over_relaxation_time_1e18_per_ohm_m_s": {"300 K": [0.016, 0.16, 1.5, 10], "600 K": [0.011, 0.11, 1.1, 8.6], "900 K": [0.0087, 0.086, 0.85, 7.3]}, "conductivity_over_relaxation_time_by_axis_1e18_per_ohm_m_s": {"a": {"300 K": [0.026, 0.26, 2.5, 14], "600 K": [0.015, 0.15, 1.4, 9.2], "900 K": [0.0097, 0.097, 0.94, 6.8]}, "b": {"300 K": [0.0078, 0.078, 0.75, 4.8], "600 K": [0.0056, 0.056, 0.55, 4.7], "900 K": [0.0049, 0.049, 0.49, 4.5]}, "c": {"300 K": [0.014, 0.14, 1.4, 13], "600 K": [0.013, 0.13, 1.3, 12], "900 K": [0.011, 0.11, 1.1, 11]}}, "undoped_seebeck_coefficient_microvolt_per_K": {"900 K": -736}, "undoped_seebeck_coefficient_with_scattering_by_density_of_states_microvolt_per_K": {"900 K": -1002}, "undoped_seebeck_coefficient_by_axis_microvolt_per_K": {"a": {"900 K": -739}, "b": {"900 K": -857}, "c": {"900 K": -643}}, "undoped_conductivity_over_relaxation_time_1e18_per_ohm_m_s": {"900 K": 7.4e-05}, "undoped_conductivity_over_relaxation_time_by_axis_1e18_per_ohm_m_s": {"a": {"900 K": 8.8e-05}, "b": {"900 K": 5.7e-05}, "c": {"900 K": 7.7e-05}}, "undoped_carriers_of_each_sign_per_cm3": {"900 K": 1400000000000000.0}, "fermi_level_below_the_valence_band_top_eV": {"300 K": [-0.14, -0.08, -0.02, 0.08], "600 K": [-0.33, -0.21, -0.09, 0.06], "900 K": [-0.54, -0.36, -0.18, 0.02]}, "conductivity_mass_in_electron_masses": {"300 K": [1.8, 1.8, 1.8, 2.7], "600 K": [2.5, 2.5, 2.6, 3.3], "900 K": [3.3, 3.3, 3.3, 3.9]}, "seebeck_mass_in_electron_masses": {"300 K": [3.2, 3.2, 3.1, 2.2], "600 K": [2.6, 2.6, 2.6, 2.3], "900 K": [2.5, 2.5, 2.4, 2.3]}, "highest_power_factor_over_relaxation_time_1e10_W_per_m_K2_s": {"300 K": 11, "600 K": 15, "900 K": 20}, "doping_at_that_power_factor_per_cm3": {"300 K": 2e+20, "600 K": 5e+20, "900 K": 8e+20}, "seebeck_coefficient_at_that_power_factor_microvolt_per_K": {"300 K": 185, "600 K": 183, "900 K": 182}, "gap_of_these_bands_eV": 1.86}, "ground_state": {"method": "r²SCAN+rVV10", "program": "dft", "energy_above_hull_meV_per_atom": 20, "magnetic_order": "none"}, "notes_on_the_results": {"notes": ["The bands are r²SCAN's, corrected by a fit to HSE06's own levels at 34 k-points. Near the edges the fit misses a point that is left out of it by about 6 meV, on average.", "The bands have a gap of 1.86 eV, against a gap of 1.48 eV in r²SCAN with spin–orbit coupling.", "Within 0.3 eV of their top, the valence bands have maxima at a point near k = (0.02, 0.23, 0.15) (one valley), at a point near k = (1, 0.1, 0) (2 valleys, 0.02 eV lower), at Γ (one valley, 0.12 eV lower), at the zone-boundary point k = (1, 0, 0) (one valley, 0.12 eV lower) and further off at other points. Here k is in the reciprocal axes of the conventional cell. Valleys with a barrier of under 15 meV between them count as one. Where two bands cross, the interpolation can make the crossing look like a valley.", "The sums count the calculated bands' states within 1.2 eV of the band edges, with BoltzTraP2's limit on the Fermi function's argument (fd._FD_XMAX) set to 60. For the second set, our script finds the mean squared velocity at each energy in bins of 0.005 meV, on up to eight randomly shifted k-meshes.", "BoltzTraP2 interpolated the bands from 474 k-points that symmetry leaves distinct, and misses further points near the edges by about 1 meV. The crystal's lattice planes lie up to 10.2 Å apart, so each k-point near a band edge was put on a line of 16 across the zone, at right angles to those planes. As a check, the sums were repeated with lines of half as many, and with a Fourier series that is smoother from one line to the next, each time with other random shifts. That changes the given tables of Seebeck coefficients and conductivities by 1% or less, with a coefficient's size taken as at least 86 μV/K and at most 500.", "The undoped values hang on the gap, and the coefficient above all on the assumption that electrons and holes have the same relaxation time. At 900 K they hold only for a perfect crystal, since a real one's defects can outnumber so few carriers. At 300 and 600 K so few carriers cross the gap that they aren't given."]}, "run_times": {"this_property": ["r²SCAN single point, 2 runs (18 atoms): 23 s (24 k-points) and 48 s (72 k-points) on 4 vCPUs (AMD EPYC).", "r²SCAN single point with band energies, 3 runs (18 atoms, 24 k-points): from 12 s (bands at 27 k-points) to 18 s (bands at 46 k-points) on 16 vCPUs (AMD EPYC), summing to 43 s.", "r²SCAN+SOC single point with band energies, 6 runs (18 atoms, 24 k-points): from 13 s (bands at 4 k-points) to 2.5 min (bands at 52 k-points) on 16 vCPUs, summing to 6.3 min.", "Gaussian-process model of a hybrid's correction to the bands, 3 runs: 2 to 3 s each on 4 vCPUs (AMD EPYC), summing to 7 s.", "HSE06+SOC single point with band energies, 3 runs (18 atoms, 9 k-points, light settings): from 4.1 min (bands at 9 k-points) to 5.2 min (bands at 12 k-points) on 32 vCPUs (Intel Xeon), summing to 14 min.", "r²SCAN+SOC single point with band energies, 4 runs (18 atoms, 24 k-points): from 1.7 min (bands at 91 k-points) to 4.0 min (bands at 90 k-points) on 16 vCPUs (Intel Xeon), summing to 11 min.", "BoltzTraP2, band interpolation and Boltzmann transport, 3 runs (18 atoms, 36 bands): from 23 s (260 irreducible k-points) to 27 s (474 irreducible k-points) on 4 vCPUs (AMD EPYC), summing to 74 s.", "BoltzTraP2, band interpolation and search for valleys (18 atoms, 36 bands, 118 irreducible k-points): 3 s on 4 vCPUs (AMD EPYC).", "Together these used 12 vCPU-hours."]}}